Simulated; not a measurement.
{"formula": "BaBiBS4", "space_group": "C2/m", "property": "point defect", "of": {"defect": "Bi on Ba's site"}, "method": {"name": "r²SCAN supercell at one k-point, searched from several starting structures in PBEsol, corrected for its size, and set against HSE06's band edges", "program": "VASP 6.6.1, with our DFT code for the band edges and the permittivity, and pydefect 0.10.1 for the correction", "known_error": "This sort of defect wasn't checked systematically, but donors' levels deeper than 0.1 eV were 0.4 eV from measured ones on average, and anion vacancies' 0.6 eV; formation energies were 0.5 eV off for Schottky and Frenkel pairs, nearly all in halides, and a like calculation of neutral oxygen vacancies was 0.8 eV off."}, "notes": ["Charges from +3 to −1 were calculated, in a supercell of 56 atoms whose images lie 9.9 Å apart. There, at one mean-value k-point, away from Γ, VASP relaxed 20 defect structures with PBEsol, and then, with r²SCAN, the best at each charge that the defect held. A relaxation stops, often at its first step in the second functional, once it is predicted to gain under 4 meV more in the first or 8 meV in the second, and that gain is counted. One that runs out of steps may have up to 50 meV left. The size correction (after Kumagai and Oba) uses a static permittivity taken as 8 to over 200 by axis. In our DFT code's perturbation theory with r²SCAN a polar vibration is too near zero in frequency to fix the permittivity, and that vibration is taken as real and very soft.", "Only the nearest neighbours are listed, so longer bonds may be left out. In such a compound of Bi, HSE06's gap may be too wide as well as too narrow, and the levels' depths err with it. The edges' error also passes into the formation energies of charged states, and of those with a shallow or localised carrier.", "The remaining notes are on the crystal's structure and ground state.", "Without spin–orbit coupling, the gap in r²SCAN of a compound of Pb, Bi or Po can be far wider than the real one, as it is in PbTe and Bi₂Te₃.", "With spin–orbit coupling a gap in r²SCAN is usually too narrow, so it needn't be nearer the real one than the gap without."], "caution": "Some of these results are doubtful; see the notes after them.", "structure": {"cell": {"a": 15.173, "b": 6.269, "c": 7.676, "beta": 101.29}, "sites": [["Ba", "4i", 0.1805, 0, 0.1905], ["Bi", "4i", 0.4515, 0, 0.2419], ["B", "4i", 0.1041, 0, 0.656], ["S", "4i", 0.0348, 0, 0.82], ["S", "4i", 0.3397, 0, 0.9546], ["S", "8j", 0.1395, 0.2477, 0.5708]], "relaxed_in": "r²SCAN", "starting_structure": "a measured one from the Crystallography Open Database"}, "values": {"host_band_gap_eV": 2.79, "stable_charges": [1], "further_charges_may_be_stable": true, "transition_levels": [], "formation_energy_with_fermi_level_at_valence_band_top_eV": {"+1": -1.33}, "formation_energy_with_fermi_level_in_mid_gap_eV": 0.06, "growth_for_these_energies": {"favours_the_defect": "most", "chemical_potentials_from_elements_at_0_K_eV": {"Bi": 0.0, "Ba": -4.6}, "in_equilibrium_with": ["elemental Bi", "solid BaB₂S₄ from the Materials Project", "solid Bi₂S₃ from the Materials Project"]}, "opposite_growth": {"chemical_potentials_from_elements_at_0_K_eV": {"Bi": -1.12, "Ba": -5.11}, "in_equilibrium_with": ["solid BaBi₂S₄ from the Materials Project", "solid Ba₂BS₆", "solid Ba₇B₄S₁₃ from the Materials Project"], "adds_to_formation_energy_eV": 0.61}}, "ground_state": {"method": "r²SCAN", "program": "our DFT code", "energy_above_hull_meV_per_atom": 0, "magnetic_order": "none"}, "notes_on_the_results": {"notes": ["From another starting structure this defect rearranged the whole cell, so a lower form exists, its energies are upper limits, and its levels may be wrong.", "Aligned by the mean electrostatic potential, HSE06's valence-band top lies 0.34 eV below r²SCAN's, and its conduction-band bottom 0.11 eV above r²SCAN's, whose gap is 2.34 eV with the supercell's settings. These values leave out spin–orbit coupling, which narrows the ground state's gap by 0.31 eV. Unless it is said below, a deep level stays put while those edges move, so its depth changes by that edge's shift.", "At a charge of +1, it has 5 S at 2.65 to 3.29 Å, where Ba had 9 S at 3.24 to 3.47 Å (of which 4 S are now 3.56 to 4.10 Å away), and lies 0.7 Å off the site. At a charge of −1, it has 1 B at 2.51 Å and 4 S at 2.59 to 3.29 Å, where Ba had 9 S at 3.24 to 3.47 Å (of which 5 S are now 3.74 to 4.51 Å away), and lies 1.2 Å off the site.", "The following capture's numbers are only for information, and aren't settled, since the energy of one of its two charges isn't. At a charge of 0 the defect can capture a hole from the valence-band top, which frees 2.08 eV. The atoms then move, by 9.7 amu^½ Å in mass-weighted distance, and give 1.13 eV to phonons, so the emission peaks at 0.95 eV. Of that relaxation, 0.29 eV is the correction for the cell's size, mostly for the ions' polarisation beyond it. The motion and its forces are only those within the cell. By the forces that set off that motion, the phonons' mean energy is 18 meV, and so the Huang–Rhys factor is 64. That makes the band 0.33 eV wide at half its height in the cold, and 0.58 eV at 300 K. The two states' parabolas cross 0.20 eV up, which is the classical barrier to capture without light. Any error in HSE06's gap passes into these energies. This capture is at the level (+1/0), 2.08 eV above the valence-band top and 0.71 eV below the conduction-band bottom. That isn't among the levels above, since the state at a charge of 0 misses being stable by 0.02 eV where it comes nearest. In that state the electron traps itself. 61% of its orbital is on one Bi, with 11% on one S nearby. The Bi's 3 bonds to S, of 2.66 Å, change by between −0.01 and +0.69 Å. The Bi moves 0.19 Å relative to those neighbours.", "At a charge of −1, but for the move of the conduction-band bottom to HSE06's, electrons are bound hardly more deeply than in the perfect crystal, if at all, and may lie on the host. So that charge isn't counted. Whether a charge more negative than +1 is stable isn't known, since that turns on an energy that this method can't give.", "These numbers aren't settled, and are only for information. With the Fermi level at the valence-band top, the formation energy came out at 0.75 eV at a charge of 0 and 2.79 eV at −1. Counted from the valence-band top, the runs put the level (+1/−1) at 2.06 eV.", "With the Fermi level less than 1.33 eV above the valence-band top its energy is below zero, so it would form until it had pushed the Fermi level back."]}, "run_times": {"this_property": ["Our DFT code, r²SCAN single point (14 atoms, 30 k-points): 9 s on 4 vCPUs (AMD EPYC).", "Our DFT code, HSE06 single point with band energies (14 atoms, 30 k-points, bands at 5 k-points): 3.0 min on 16 vCPUs (AMD EPYC).", "Our DFT code, r²SCAN single point with band energies (14 atoms, 64 k-points, bands at 4 k-points): 15 s on 4 vCPUs (AMD EPYC).", "Our DFT code, r²SCAN DFPT Γ-point phonons, permittivity and Born charges with their ground state (14 atoms, 48 k-points, further k-points of its own for the field's response): 59 s on 16 vCPUs (AMD EPYC).", "Our DFT code, r²SCAN DFPT Γ-point phonons with their ground state (14 atoms, 192 k-points): 82 s on 16 vCPUs (AMD EPYC).", "pydefect, finite-size charge corrections, 29 runs: 3 to 7 s each on 4 vCPUs, summing to 2.1 min.", "Its runs, timed or not, include those on the perfect crystal, and any on an element, but not those behind its hull of competing phases."]}}